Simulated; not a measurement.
{"formula": "LaSc5Al4", "space_group": "P4/mmm", "property": "plasma frequency and Fermi velocity", "method": {"name": "r²SCAN", "program": "The DFT code and BoltzTraP2 26.3.1", "known_error": "In our tests on 28 metals, its plasma frequencies missed the measured ones by 13% in the median and were mostly too high, most of all in the magnets Fe and FeSn, at 1.7 and 2.6 times the measured."}, "notes": ["BoltzTraP2 interpolated the bands from 630 irreducible k-points. The sums over the Fermi surface are at 300 K, without spin–orbit coupling. The plasma frequency is Drude's, unscreened. All electrons are taken to have one mean free path λ, which isn't calculated. Correlations that make electrons heavier are left out."], "structure": {"cell": {"a": 3.373, "c": 18.873}, "sites": [["La", "1a", 0, 0, 0], ["Sc", "1d", 0.5, 0.5, 0.5], ["Sc", "2h", 0.5, 0.5, 0.1402], ["Sc", "2h", 0.5, 0.5, 0.3216], ["Al", "2g", 0, 0, 0.2301], ["Al", "2g", 0, 0, 0.4107]], "relaxed_in": "r²SCAN", "starting_structure": "a calculated one from the Alexandria database"}, "values": {"plasma_frequency_eV": 2.9, "rms_fermi_velocity_1e5_m_per_s": 3.75, "resistivity_times_mean_free_path_1e-16_ohm_m2": 23.6, "lowest_plasma_frequency_eV": 2.38, "highest_plasma_frequency_eV": 3.12, "resistivity_times_mean_free_path_along_best_axis_1e-16_ohm_m2": 20.3, "resistivity_times_mean_free_path_along_worst_axis_1e-16_ohm_m2": 35.1}, "ground_state": {"method": "r²SCAN", "program": "dft", "energy_above_hull_meV_per_atom": 48, "magnetic_order": "none"}, "notes_on_the_results": {"notes": ["The plasma frequency is 3.12 eV in the ab plane and 2.38 along c, with a root mean square of 2.90. On their own k-mesh, these sums have 0.49 states per eV and atom at the Fermi level.", "The resistivity times λ is 20.3 × 10⁻¹⁶ Ω m² in the ab plane and 35.1 along c, with a harmonic mean of 23.6."]}, "run_times": {"this_property": ["r²SCAN single point with band energies (10 atoms, 256 k-points, bands at 56 k-points): 15 s on 4 vCPUs (AMD EPYC).", "r²SCAN single point with band energies, 6 runs (10 atoms, 256 k-points): from 9 s (bands at 120 k-points) to 15 s (bands at 320 k-points) on 16 vCPUs (AMD EPYC), summing to 70 s.", "BoltzTraP2, band interpolation and Boltzmann transport, 4 runs (10 atoms, 7 bands): from 3 s (120 irreducible k-points) to 5 s (630 irreducible k-points) on 4 vCPUs (AMD EPYC), summing to 16 s.", "Together these used 21 vCPU-minutes."]}}